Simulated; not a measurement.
{"formula": "Sc2Pt2Si", "space_group": "C2/c", "property": "electric field gradients and quadrupole couplings", "method": {"name": "r²SCAN", "program": "dft", "known_error": "These runs use's own PAW data, which differ from the ground state's."}, "notes": ["The gradients are for atoms at rest. Vzz is the tensor's principal value of largest size. A coupling is the size of eQVzz/h, for the isotope's tabulated quadrupole moment Q (Stone, IAEA, INDC(NDS)-0833, 2021).", "Spin–orbit coupling is left out, which can move the gradients at and beside Pt. In our tests it moved some heavy elements' by next to nothing, and Bi's in Bi₂Se₃ by over half.", "We haven't compared a gradient at Pt with measurement, so the known error doesn't cover it."], "caution": "Some of these results are doubtful; see the notes after them.", "structure": {"cell": {"a": 9.393, "b": 5.536, "c": 6.991, "beta": 107.33}, "sites": [["Sc", "8f", 0.1556, 0.1147, 0.1522], ["Pt", "8f", 0.1246, 0.3808, 0.4821], ["Si", "4e", 0, 0.7043, 0.25]], "relaxed_in": "r²SCAN", "starting_structure": "a calculated one from the Alexandria database"}, "values": {"sites": {"Sc": {"Vzz_1e21_V_per_m2": -2.22, "asymmetry": 0.77, "isotope": "45Sc", "quadrupole_coupling_size_MHz": 11.8, "highest_NQR_line_MHz": 2.37}, "Pt": {"Vzz_1e21_V_per_m2": 33.0, "asymmetry": 0.39, "Vzz_axis": "at 74° to its shortest bond (to Si)"}, "Si": {"Vzz_1e21_V_per_m2": 1.75, "asymmetry": 0.2}}}, "ground_state": {"method": "r²SCAN", "program": "dft", "energy_above_hull_meV_per_atom": 90, "magnetic_order": "none"}, "notes_on_the_results": {"notes": ["By Löwdin's projections in the DFT code, Pt's d orbitals hold 8.99 electrons, and dxy + dx²−y² − (dxz + dyz)/2 − dz² is −0.10, with z along the axis of Vzz. These counts move charge from anions to cations, so they compare only between sites with like neighbours, and to about 0.03 electron. A positive imbalance makes Vzz more positive, but uneven p orbitals, which aren't counted, often outweigh it.", "The gradient at Pt is what is left of large parts that cancel.", "At Sc and Si, a coarser mesh of k-points may change the gradient by up to a quarter, or by 0.04 × 10²¹ V/m² where it is small."]}, "run_times": {"this_property": ["r²SCAN single point with electric field gradients (10 atoms, 2,400 k-points): 36 s on 16 vCPUs (Intel Xeon).", "r²SCAN single point with electric field gradients on a coarser k-mesh as a check (10 atoms, 1,152 k-points): 3.1 min on 4 vCPUs (Intel Xeon).", "r²SCAN single point (10 atoms, 567 k-points): 11 s on 16 vCPUs (AMD EPYC).", "Together these used 25 vCPU-minutes."]}}